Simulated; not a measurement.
{"formula": "BaZn2As2", "space_group": "Pnma", "property": "refractive index and optical absorption", "method": {"name": "r²SCAN by independent particles, moved to HSE06's gap, without excitons, local fields, phonons or spin–orbit coupling", "program": "dft", "known_error": "In our tests on 54 crystals with direct gaps over 1.2 eV, it missed the refractive index measured below the gap by 3% on average, while Abbe numbers were about a quarter too high, and absorption near the edge was often only half the measured."}, "caution": "Some of these results are doubtful; see the notes after them.", "values": {"refractive_index_at_long_wavelengths": 3.46, "electronic_permittivity": 12.0, "refractive_index_at_589_nm": 4.17, "refractive_index_at_589_nm_by_polarisation": {"along a": 4.21, "along b": 3.91, "along c": 4.39}, "birefringence_at_long_wavelengths": 0.115, "birefringence_at_589_nm": 0.478, "abbe_number": null, "onset_of_direct_absorption_at_1_per_μm_eV": 1.44, "onset_above_band_gap_eV": 0.66, "onset_of_direct_absorption_at_10_per_μm_eV": 1.93, "direct_absorption_at_589_nm_per_μm": 14, "efficiency_of_an_ideal_solar_cell_0.5_μm_thick_by_direct_absorption_percent": 14.9}, "structure": {"cell": {"a": 10.032, "b": 4.246, "c": 10.874}, "sites": [["Ba", "4c", 0.247, 0.25, 0.3262], ["Zn", "4c", 0.048, 0.25, 0.6172], ["Zn", "4c", 0.099, 0.25, 0.0505], ["As", "4c", 0.3504, 0.25, 0.0399], ["As", "4c", 0.4788, 0.25, 0.6595]], "relaxed_in": "r²SCAN", "starting_structure": "a measured one from the Crystallography Open Database"}, "ground_state": {"method": "r²SCAN", "program": "dft", "energy_above_hull_meV_per_atom": 0, "magnetic_order": "none"}, "notes_on_the_results": {"notes": ["Every transition is moved up by 0.24 eV, which makes the least direct gap 0.78 eV, as in HSE06. That is also its band gap.", "The transition across r²SCAN's least direct gap, at Γ, is forbidden or nearly so: its Kane energy 2|p|²/m is under 0.01 eV. The first transition at that point whose mean Kane energy is 1 eV or more lies 0.56 eV higher.", "Direct absorption that is under 1 per μm, but can still matter in a thick piece, begins at the least direct gap of 0.78 eV.", "Some polarisation reaches 1 per μm at 1.37 eV, and at 1.59 eV all of them do, a spread of 0.22 eV. By axis, it is first reached at 1.37 eV along a, 1.44 eV along b and 1.59 eV along c.", "Up to 8 eV, the mean ε₂, smoothed, has a peak of 20 at 3.5 eV.", "Light of 589 nm lies above the direct gap, so the index there is the real part of a complex one, which we haven't tested and which can change fast with the wavelength. The mean index rises by 0.1224 from 656 to 486 nm, for an Abbe number of 25.9, which doesn't count, since the crystal absorbs at or near those wavelengths.", "Sunlight (AM1.5G) offers 55.8 mA/cm² above the band gap of 0.78 eV, of which a film 500 nm thick on a mirror, with no reflection at its front, absorbs 33.3. With only the radiative loss of a perfect absorber with that gap, a film's efficiency would be 14.9%.", "Spin–orbit coupling, which is left out, narrows the band gap by 0.06 eV, and may move the onsets by as much.", "The onsets share the error of HSE06's gap. In our tests on 27 semiconductors to which it gave under 1 eV, HSE06 missed the measured gap by 0.2 eV on average.", "The remaining notes are on the crystal's structure and ground state.", "Learned potentials relaxed some other structures of this formula and put them higher, and DFT didn't calculate them, so one may still be lower.", "At its size, the gap in r²SCAN is typically 20 to 40% too narrow, by our tests, and can be under half the real one."]}, "run_times": {"this_property": ["HSE06 single point (20 atoms, 32 k-points): 18 s on 32 vCPUs (AMD EPYC).", "r²SCAN single point with independent-particle optics, 2 runs (20 atoms, 84 k-points): 74 s (1 k-point for the optics, 50 empty bands) and 31 min (106 empty bands) on 4 vCPUs (AMD EPYC).", "Together these used 2.3 vCPU-hours."]}}